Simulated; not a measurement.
{"title": "Selective deposition: the packing of a layer of SiMe₃(NMe₂) [(dimethylamino)trimethylsilane] on bare Mo(110)", "series": [{"series": "Selective deposition: a layer of SiMe₃(NMe₂) [(dimethylamino)trimethylsilane] on each surface", "what_changes": "the surface"}, {"series": "Selective deposition: a layer of each inhibitor on bare Mo(110)", "what_changes": "the inhibitor"}], "layer": "a layer of SiC₅H₁₄N from SiMe₃(NMe₂), held by C–Mo and N–Mo bonds", "equation": "SiMe₃(NMe₂) → SiC₅H₁₄N* + ½ H₂", "notation": "A star marks what is bound to the surface.", "method": {"slab": "The slab was cut from the bulk crystal, with 4 atomic layers. The lowest 2 are held at the bulk's places. Its pattern was then repeated in a wider cell. For this record DFT relaxed all but the 44 held atoms of the slab's 88 (Mo₈₈), in a periodic cell of 12.96 by 13.34 Å at 117° (1.54 nm²) that is 25 Å high.", "dft": "Plane-wave PAW DFT, with a cutoff of 510 eV (around which the plane waves fade out), a 2×2 mesh of k-points shifted from Γ by 0.5 and 0.5 of a step, Gaussian smearing of 0.2 eV and a dipole correction. Each gas is one molecule in a box, at the same cutoff. Structures were converged on r²SCAN+rVV10's own forces, nearly always to 0.04 eV/Å, and to 0.1 unless a doubt says otherwise, by our optimiser, in which a learned potential only chooses the next point. Each energy is then a single point with a search for lower electronic states, magnetic ones included. The values in optB88-vdW, rev-vdW-DF2 and RPBE are such single points on r²SCAN+rVV10's structures, and not those methods' own minima or saddles. RPBE has no dispersion term, so can put a state that dispersion binds, as it does a large adsorbed molecule, far too high.", "form": "Its form is the product of a first reaction on the clean face: scission of one of its C–H bonds. Our rule on r²SCAN+rVV10's rates picked it as the likeliest to last, of the forms that were calculated. The hydrogen that it leaves on the face is taken to go as H₂, with no barrier calculated. The fragment may well go on to lose more, which this layer leaves out.", "search": "Molecules were added one at a time, from 405 starts in all, which the potential PET-MAD (PET-MAD-S 1.6, learned from r²SCAN without spin), with D3(BJ) added, relaxed and ranked. The molecules could change their sites, and evenly spaced starts were tried too. The best were also annealed from 450 K with a second learned potential. At each listed coverage DFT took a few steps from the best few of each search, and relaxed the lowest. A lower packing may exist."}, "known_errors": ["This method's transition states missed our check against measurements: r²SCAN+rVV10 put 18 of 19, mostly of small molecules on silicon and metals, lower against the gas than experiments do, and was off by 0.38 eV on average (76% of their mean size, or 3.7 decades in a rate at 250 °C), and rev-vdW-DF2 by 0.30 eV (59%). A second check judged r²SCAN+rVV10's mean errors by pass marks that we fixed beforehand. Its measurements are mostly of small molecules, and its desorptions mostly of weakly bound ones, near 200 K. The 55 free-energy barriers to desorption from metals were 22% off, mostly too high, which passes, but is no better than guessing one value for all (rev-vdW-DF2 was 30% off, mostly too low, and misses). Without Au and Ag r²SCAN+rVV10's error is 32%, which would miss. The 31 on bare oxides and graphite were 18% off, which passes (rev-vdW-DF2 was 29% off, and misses). The 20 prefactors of desorption were 1.5 decades off, mostly too high, which only just passes, but is no better than guessing one value for all. The 16 free-energy barriers to a first reaction on metals were 26% off, mostly too low, which misses (rev-vdW-DF2 was 26% off, mostly too low, and misses). The 14 free-energy barriers to a layer's decomposition on metals were 51% off, mostly too high, which misses, and is no better than guessing one value for all (rev-vdW-DF2 was 50% off, and misses). The worst was four times too high, in a perfect layer that left its fragments no free site, and 3 more layers gave no value. The 10 chances that a precursor reacts at a collision were 4.2 decades off, too high in 8, which misses, and is no better than guessing one value for all (rev-vdW-DF2 was 4.0 decades off, too high in 8, and misses). About half of those references are our estimates from the dose that saturates a face, whereas the calculation is for its best site. The 12 chances that H₂ or CH₄ reacts at a collision with a metal were 1.6 decades off, too high in 12, which passes (rev-vdW-DF2 was 1.0 decades off, too high in 10, and passes). The 43 full layers' densities were 27% off, which misses. On metals the outcome was right for 42 of 43 molecules that react on heating, and 18 of 27 that leave whole, which misses. Another 5 of its slowest cases hadn't ended. No rate was checked for a precursor of Mo, Ru or Hf, on a native oxide, or for any precursor on a layer.", "Of 30 random early layers that were searched again, twice as hard and from another seed, 28 (nine on conductors) were compared in r²SCAN+rVV10, as the other two had since been given another form. The full layer's count changed in 10 (36%), by one molecule in seven and by two in three, so its density is rough. At the same coverage the mean energy of adding moved by 0.05 eV on average (4% of its mean size), either way. The first molecule's moved by over 0.1 eV in five, and by 0.69 eV (32%) at most.", "Every molecule takes one form, that of the first on the clean face, and counts only if it lies about as close to the face as that. Later reactions, such as further bonds to the face or cross-links, are left out, as are the barriers to adding each molecule. The cell holds a whole number of molecules, so the density comes in steps of 0.65 per nm². A real layer has disorder and gaps that so small a cell can't show.", "Energies are electronic ones, extrapolated to no smearing, with no zero-point, thermal or entropy terms and no spin–orbit coupling. They hold for this slab and coverage, and the slab's size wasn't varied for this case.", "These are calculated steps on ideal slabs, and no forecast of whether or where a film grows, even where the methods agree. A rule that we built on such steps called 22 of 50 published cases of selective deposition rightly (44%), where always saying “no selectivity” gets 25."], "coverages": {"about": "An energy of adding is the equation's, for each molecule that was added since the row before, and is negative where that is favourable. Heights are those of each molecule's top atom above the clean face's four highest heavy atoms. The hidden share and the widest opening (a circle's diameter) are of the molecules' van der Waals spheres, seen from straight above. The spacing is the mean distance to the nearest molecule's foot. Charges are Bader's, for each molecule's largest fragment. All but the energies are r²SCAN+rVV10's.", "in_order": [{"molecules": 0, "per_nm2": 0.0, "dipole_e_Å": 0.1, "work_function_eV": 4.76}, {"molecules": 1, "per_nm2": 0.7, "energy_of_adding_eV": {"r²SCAN+rVV10": -1.64, "rev-vdW-DF2": -1.46, "optB88-vdW": -1.42, "RPBE": 0.32}, "bonds_to_the_face": {"Si–Mo": {"for_each_molecule": 1.0, "mean_Å": 3.17}, "C–Mo": {"for_each_molecule": 3.0, "mean_Å": 2.38}, "N–Mo": {"for_each_molecule": 1.0, "mean_Å": 2.38}}, "heights_Å": [5.4], "spacing_Å": 13.0, "hidden_share": 0.28, "widest_opening_Å": 7.6, "charge_e": -0.61, "dipole_e_Å": 0.92, "work_function_eV": 3.8}, {"molecules": 2, "per_nm2": 1.3, "bonds_to_the_face": {"C–Mo": {"for_each_molecule": 3.0, "mean_Å": 2.38}, "N–Mo": {"for_each_molecule": 1.0, "mean_Å": 2.4}}, "heights_Å": [5.4, 5.4], "spacing_Å": 6.3, "hidden_share": 0.55, "widest_opening_Å": 6.1, "charge_e": -0.66, "dipole_e_Å": 1.43, "work_function_eV": 3.19}, {"molecules": 3, "per_nm2": 2.0, "is": "the full layer", "bonds_to_the_face": {"C–Mo": {"for_each_molecule": 2.3, "mean_Å": 2.36}, "N–Mo": {"for_each_molecule": 1.0, "mean_Å": 2.44}}, "heights_Å": [5.5, 5.5, 5.5], "spacing_Å": 6.6, "hidden_share": 0.82, "widest_opening_Å": 1.9, "charge_e": -0.69, "dipole_e_Å": 1.72, "work_function_eV": 2.84}, {"molecules": 4, "per_nm2": 2.6, "is": "one more than the full layer", "bonds_to_the_face": {"C–Mo": {"for_each_molecule": 3.0, "mean_Å": 2.4}, "N–Mo": {"for_each_molecule": 0.8, "mean_Å": 2.48}, "Si–Mo": {"for_each_molecule": 0.5, "mean_Å": 3.1}}, "heights_Å": [5.4, 5.5, 5.5, 6.3], "spacing_Å": 5.7, "hidden_share": 0.98, "widest_opening_Å": 0.7, "charge_e": -0.69, "dipole_e_Å": 1.77, "work_function_eV": 2.77}]}, "full_layer": {"criterion": "By our own criterion the layer is full once further molecules would each gain over 1.1 eV less than the first, on average. That is, roughly and within bounds of our own, how much more weakly a molecule could bind and still be taken up and stay at 200 °C.", "molecules": 3, "per_nm2": 2.0, "count_by_each_method_among_the_listed_coverages": {"r²SCAN+rVV10": 3, "rev-vdW-DF2": 3, "optB88-vdW": 4, "RPBE": 3}}, "values": [{"quantity": "the energy of adding the first molecule", "eV": {"r²SCAN+rVV10": -1.64, "rev-vdW-DF2": -1.46, "optB88-vdW": -1.42, "RPBE": 0.32}, "agreement": "The slab's 3 methods with dispersion agree on the sign, and span 0.22 eV, or 13% of r²SCAN+rVV10's value. RPBE, without dispersion, has the opposite sign to r²SCAN+rVV10."}, {"quantity": "the mean energy of adding a molecule, up to the full layer", "eV": {"r²SCAN+rVV10": -1.41, "rev-vdW-DF2": -1.25, "optB88-vdW": -1.29, "RPBE": 0.61}, "agreement": "The slab's 3 methods with dispersion agree on the sign, and span 0.16 eV, or 11% of r²SCAN+rVV10's value. RPBE, without dispersion, has the opposite sign to r²SCAN+rVV10."}], "notes": ["On a 3×3 mesh of k-points, r²SCAN+rVV10 moves the first molecule's energy by -0.01 eV (1%).", "On a 3×3 mesh of k-points, r²SCAN+rVV10 moves the full layer's mean energy by -0.01 eV (1%)."], "structure": {"about": "The full layer as r²SCAN+rVV10 relaxed it, in Å, without the hydrogens on carbon. The vacuum lies along +z.", "cell_in_the_plane": [[12.96, 0.0], [-6.1, 11.86]], "molecules": ["Si 9.13 5.94 15.67; C 10.34 6.41 14.33; C 7.69 7.04 16.10; C 10.13 5.82 17.27; C 9.50 3.26 15.72; N 8.55 4.28 15.23; C 7.24 3.98 15.85", "Si 1.50 1.97 15.70; C 1.53 3.39 14.49; C -0.14 1.16 16.09; C 2.10 2.62 17.36; C 4.07 1.07 15.57; N 2.70 0.71 15.14; C 2.40 -0.61 15.75", "Si 8.63 -1.75 15.66; C 8.70 -0.34 14.43; C 7.01 -2.61 16.02; C 9.16 -1.04 17.33; C 11.23 -2.50 15.58; N 9.89 -2.96 15.15; C 9.65 -4.27 15.80"], "atoms_of_the_face_that_they_are_bonded_to": "Mo 4.18 11.39 12.57; Mo 3.79 8.62 12.74; Mo 1.51 10.74 12.63; Mo -1.51 7.60 12.64; Mo -1.93 4.85 12.57; Mo 3.04 3.30 12.59; Mo 2.64 0.53 12.72; Mo 8.81 6.96 12.63; Mo 8.34 4.22 12.80; Mo 0.40 2.68 12.65"}, "run_times": ["search for a layer's packing with the learned potential PET-MAD and D3(BJ), 5 runs (109 to 193 atoms): 324 to 1,152 s each on 32 vCPUs (AMD EPYC).", "r²SCAN+rVV10 relaxation, with the learned potential PET-MAD choosing the steps, 3 runs (88 to 130 atoms): 90 to 315 s each on 16 vCPUs (AMD EPYC).", "r²SCAN+rVV10 single point, with a search for lower electronic states, 9 runs (88 to 193 atoms): 691 to 1,809 s each on 16 vCPUs (AMD EPYC, Intel Xeon).", "anneals by molecular dynamics, and relaxations with a learned potential, and not DFT, 5 runs (109 to 193 atoms): 63 to 113 s each on one shared H100.", "r²SCAN+rVV10 start of a relaxation, with the learned potential PET-MAD choosing the steps, 25 runs (109 to 193 atoms): 157 to 576 s each on 16 vCPUs (AMD EPYC, Intel Xeon).", "r²SCAN+rVV10 relaxation of a molecule in the DFT code, with the learned potential PET-MAD choosing the steps, 2 runs (2 to 22 atoms): 13 to 45 s each on 8 vCPUs (AMD EPYC).", "r²SCAN+rVV10 single point of a molecule in the DFT code, with a search for lower electronic states, 2 runs (2 to 22 atoms): 14 to 36 s each on 8 vCPUs (AMD EPYC).", "search for a layer's weakest molecule with the learned potential PET-MAD and D3(BJ) (151 atoms): 51 s on 16 vCPUs (AMD EPYC).", "rev-vdW-DF2 single point, with a search for lower electronic states, 6 runs (88 to 172 atoms): 484 to 753 s each on 16 vCPUs (AMD EPYC, Intel Xeon).", "optB88-vdW single point, with a search for lower electronic states, 6 runs (88 to 172 atoms): 452 to 687 s each on 16 vCPUs (AMD EPYC, Intel Xeon).", "RPBE single point, with a search for lower electronic states, 6 runs (88 to 172 atoms): 559 to 1,046 s each on 16 vCPUs (AMD EPYC, Intel Xeon).", "rev-vdW-DF2 single point of a molecule in the DFT code, with a search for lower electronic states, 2 runs (2 to 22 atoms): 14 to 46 s each on 8 vCPUs (AMD EPYC).", "optB88-vdW single point of a molecule in the DFT code, with a search for lower electronic states, 2 runs (2 to 22 atoms): 14 to 47 s each on 8 vCPUs (AMD EPYC).", "RPBE single point of a molecule in the DFT code, with a search for lower electronic states, 2 runs (2 to 22 atoms): 7 to 24 s each on 8 vCPUs (AMD EPYC).", "r²SCAN+rVV10 single point, with a search for lower electronic states, 2 runs (109 to 151 atoms): 815 to 1,378 s each on 32 vCPUs (Intel Xeon)."]}